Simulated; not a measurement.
{"formula": "La3RhIr2Sn3", "space_group": "P-62m", "property": "optical response and colour of a metal", "method": {"name": "r²SCAN", "program": "dft", "known_error": "In our tests on 21 metals, its reflectance near 633 nm missed the measured one by 4 percentage points in the median, but by 19 to 28 in copper, TiN and AuAl₂, and in an earlier test by 38 in VN."}, "notes": ["The spectrum is that of independent particles, without local fields or spin–orbit coupling. The free electrons' damping isn't calculated, but taken as 0.1 eV. The transitions between bands are smeared by 0.1 eV, and their lifetimes, which would smooth peaks and dips, are left out.", "A reflectance is a flat surface's at normal incidence, and the colour is that of its mirror reflection in daylight. They and ε are means over polarisations. The film is free-standing and has that mean ε, and the sunlight is AM1.5G. The sphere is far smaller than the wavelength, and a value for a range is a mean over photon energy.", "r²SCAN misplaces the f levels of La, so the transitions from or to them are unreliable.", "The lowest plasmon is taken as the first energy at which ε₁ rises through zero with an ε₂ under 2, or under 5 if that zero is sharp. The strongest peak of energy loss can lie far higher. Over 8 eV ε₁ often grazes zero, so the plasmon can be many eV wide, and another zero could have counted. Its energy hasn't been tested against measurement."], "values": {"unscreened_plasma_energy_of_free_electrons_eV": 2.8, "least_unscreened_plasma_energy_over_polarisations_eV": 2.61, "polarisation_of_plasmon_and_onset": "along c", "lowest_plasmon_eV": 13.56, "interband_onset_eV": null, "reflectance_percent": {"450 nm": 49, "550 nm": 49, "633 nm": 51, "650 nm": 52}, "permittivity_at_633_nm": {"ε1": 5.6, "ε2": 19}, "interband_ε2": {"0.5 eV": 44, "0.75 eV": 22, "1 eV": 20, "1.25 eV": 20, "1.5 eV": 22, "2 eV": 19, "3 eV": 16, "5 eV": 10}, "colour_CIELAB": {"L*": 76, "a*": 1, "b*": 0, "C*": 1}, "sunlight_absorbed_by_an_opaque_piece_percent": 48, "daylight_through_a_10_nm_film_percent": 24, "width_of_hyperbolic_range_eV": 0.0, "absorption_of_a_small_sphere_in_water_um2_per_um3": {"400 to 700 nm": 13, "700 to 1350 nm": 5.0}, "mean_interband_ε2_from_800_to_2500_nm": 23}, "structure": {"cell": {"a": 7.514, "c": 4.242}, "sites": [["La", "3f", 0.4181, 0, 0], ["Rh", "1a", 0, 0, 0], ["Ir", "2d", "1/3", "2/3", 0.5], ["Sn", "3g", 0.7551, 0, 0.5]], "relaxed_in": "r²SCAN", "starting_structure": "a calculated one from the Open Quantum Materials Database"}, "ground_state": {"method": "r²SCAN", "program": "dft", "energy_above_hull_meV_per_atom": 1, "magnetic_order": "none"}, "notes_on_the_results": {"notes": ["The free electrons' plasma energy is 2.80 eV (2.6 across c and 3.1 along c). The plasmon is given for light polarised along c, where the crystal conducts best. That polarisation's ε₁ first rises through zero at 0.81 eV, but with an ε₂ of 10 that is too damped to count as a plasmon. The lowest zero that is sharp, or has little loss, is the plasmon at 13.56 eV.", "For light polarised along c, the ε₂ of the transitions between bands is already over 1 at 0.3 eV, the lowest energy that is looked at, so no onset is given. A clear window, in which it stays under 1 just above the plasmon, is looked for only where the plasmon lies under 5 eV.", "At 633 nm, depending on the polarisation, it reflects 53% across c and 47% along c, a contrast of 7 points by the unrounded values.", "The absorption of a small sphere of it in water has no strong, clear peak between 0.5 and 5 eV, but rises to 51 μm² per μm³ by 5 eV. The sphere's plasmon needs ε₁ near −3.5 and a small ε₂.", "From 3.60 eV to 3.96 eV, ε₁ is negative for one polarisation and positive for another, and that is the widest of several such stretches. But to count as hyperbolic it has to be larger in size than ε₂ in both, and no such range is 0.05 eV wide. Within that stretch it comes nearest at 3.84 eV, where ε is 2.3 + 14i across c and −0.91 + 12i along c."]}, "run_times": {"this_property": ["r²SCAN single point with independent-particle optics (9 atoms, 360 k-points, 110 empty bands, k·p interpolation between the k-points): 81 min on 4 vCPUs (AMD EPYC)."]}}